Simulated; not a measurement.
{"formula": "NaSO2", "space_group": "P2/c", "property": "orbital make-up of the electronic states", "method": {"name": "r²SCAN, with Löwdin's projections of the states", "program": "our DFT code", "known_error": "In our tests on 61 crystals, our DFT code and VASP agreed within 0.05 eV on a centre and 1 point on a share nine times in ten, but another choice of orbitals often changes a share by 10 to 60% of itself, and typically moves a centre by 0.1 eV, or by 0.3 for an early metal's d and 0.7 for a metal's p."}, "notes": ["Our DFT code projects the states on free atoms' orbitals, made orthogonal by Löwdin's method, and our own script averages over energy, so counts and shares are approximate.", "A shell's centre is the mean energy of the middle 80% of its filled states, over all its element's atoms, and its marks are the means around their 10% and 90% points. Its count includes its share of the bonds, so a formally empty shell has one too.", "What a shell has below the lowest energy that is counted, as in the 2s bands of N, O and F, is left out, so its count can be short.", "Energies are from the valence-band top, and states are counted down to −12 eV. A shell may have gaps between its marks, so its centre is a mean and needn't be a level. Weight in a distant band can pull a mark far out, and the centre too.", "The shares of the highest filled and the lowest empty state are means over any states that are degenerate with them. Those within 0.3 eV can differ, since a flatter band nearby can outweigh that state.", "The rest of the states lies in shells that aren't named, such as most elements' outer s, or in no orbital, as between the atoms. Most metals' empty p shells aren't projected on, so their neighbours' counts and shares take in part of that weight.", "The remaining notes are on the crystal's structure and ground state.", "The gap in r²SCAN is typically 20 to 30% too narrow, by our tests."], "values": {"filled_shells": {"S 3p": {"electrons_per_atom": 2.5, "centre_eV": -5.55, "lower_mark_eV": -7.7, "upper_mark_eV": -0.4}, "O 2p": {"electrons_per_atom": 4.8, "centre_eV": -4.38, "lower_mark_eV": -7.5, "upper_mark_eV": -2.1}}, "shares_within_0.3_eV_of_the_valence_band_top_percent": {"O 2p": 51, "S 3p": 41, "the rest": 8}, "shares_within_0.3_eV_of_the_conduction_band_bottom_percent": {"S 3p": 63, "O 2p": 28, "the rest": 9}, "shares_of_the_highest_filled_state_percent": {"O 2p": 52, "S 3p": 41, "the rest": 8}, "shares_of_the_lowest_empty_state_percent": {"S 3p": 62, "O 2p": 28, "the rest": 9}}, "structure": {"cell": {"a": 6.414, "b": 6.438, "c": 6.588, "beta": 119.54}, "sites": [["Na", "4g", 0.237, 0.1506, 0.0212], ["S", "4g", 0.3073, 0.3474, 0.5705], ["O", "4g", 0.1801, 0.1895, 0.6428], ["O", "4g", 0.3833, 0.2414, 0.413]], "relaxed_in": "r²SCAN", "starting_structure": "a measured one from the Crystallography Open Database"}, "ground_state": {"method": "r²SCAN", "program": "our DFT code", "energy_above_hull_meV_per_atom": 185, "magnetic_order": "none"}, "run_times": {"this_property": ["Our DFT code, r²SCAN single point with density of states (16 atoms, 100 k-points, 900-point k-mesh for the density of states): 24 s on 16 vCPUs (AMD EPYC)."]}}